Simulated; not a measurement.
{"fragment": "Al(C2H5)3", "formula": "AlC6H15", "covered_by": "(MeCp)*, 5 in the cell, or 2.5 a nm²", "abbreviations": {"MeCp": "methylcyclopentadienyl, C6H7"}, "face": "Al₃Sc(111)", "about": "Part of a network of reactions for the thermal atomic layer deposition of Al3Sc on itself. The slab was cut from the crystal at rev-vdW-DF2's lattice (a = 4.094 Å), and is 7.3 Å thick, with its lowest 50% of atoms held and Al and Sc outermost. In rev-vdW-DF2 it had the lowest surface energy of 9 endings of 5 low-index faces that aren't polar, each in its smallest cell, at chemical potentials midway between those of the film's equilibria with its two neighbouring solids. In rev-vdW-DF2's tests of this slab with Cl, CO and an adatom, a finer k-mesh than the energies' moved an energy of adsorption by up to 0.03 eV (2.3%), a wider cell (where the site was the same) by 0.04 eV (2.8%), and more held layers by 0.11 eV (7.6%), where the percentages are of those energies' mean size.", "method": "Plane-wave PAW DFT in our DFT code. rev-vdW-DF2 made the structures and vibrations, from starts that learned potentials proposed, and r²SCAN+rVV10, optB88-vdW and RPBE are single points on those structures. optB88-vdW is close kin to rev-vdW-DF2, so their agreement shows little. RPBE has no dispersion, so it binds large fragments too weakly, to the slab and to each other. A star marks what is adsorbed. Energies are electronic, with no zero-point energy unless they say so. PET-MAD ran with D3 dispersion. The slab is Al84Sc28, with its lowest 56 atoms held, in a cell of 2.03 nm² by 27.5 Å, with a dipole correction. Its k-mesh is 2×2 shifted for structures and 2×2 shifted for energies, which are extrapolated from a Gaussian smearing of 0.2 eV. Each energy had a search for lower electronic states. rev-vdW-DF2's also tested for a magnet, and the other methods have spin only where it found one. In a bond or a structure the slab's atoms are marked (s) and the layer's (l), and z is from the slab's highest atom under the layer alone. Atoms count as bonded within 1.22 times the sum of their covalent radii plus 0.1 Å, and hollows of different stacking aren't told apart. Wavenumbers are with the slab held still, so by the reduced mass the stretch of a bond to one of its atoms is too low, by up to about half where that atom is much the lighter. The layer is held still too, so the stretch of a heavy atom's bond to one of its light atoms can be several times too low. The layer's copies are spectators, and whatever the equation names is added to them. Every structure has that same count, which stay whole on the slab but are arranged anew, and its energy is taken against the layer alone, as its own search arranged it, which needn't be the lowest way. What is added can squeeze the spectators into the rest of a small cell, which can cost more than on a wide face at this coverage. Only a metal atom that is added, bare or in a complex, may bond to spectators, and not if one of its ligands is their like. Any other bond to one counts as another species, and so as another step. Whether such a layer would form, or last at a process's temperature, isn't tested here.", "the_layer_alone_in_rev-vdW-DF2": {"copies_by_their_bonds": {"C to 1 Sc (×5)": 5}, "it_rebuilds_the_face": "It moves atoms of the slab by up to about 1.3 Å."}, "known_errors": ["Against 9 binding energies of H, O and small molecules on Ru, Rh and Ir, derived from measurements, the mean absolute error was 0.33 eV (29% of the mean size) in rev-vdW-DF2, 0.49 (43%) in r²SCAN+rVV10, 0.33 (29%) in optB88-vdW and 0.29 (25%) in RPBE. In rev-vdW-DF2, all of them were too strong. RPBE's error is mostly that of NH₃ and two alkanes, which it binds too weakly or not at all. In rev-vdW-DF2, 7 differences between them of over 0.2 eV (0.61 on average) were 25% off, and 100% had the right sign. So rev-vdW-DF2 missed our pass mark (0.2 eV and 25%, with differences under 50% off and 85% right in sign). Trends between faces are barely tested. No measured case had a halogen, a precursor or a large ligand, or was on Mo or a compound.", "In all 26 whole reactions that were checked against tabulated enthalpies (of metal halides, carbonyls and RuO₄), all four methods put the way from the gaseous precursor to the film too far uphill, by a mean 1.6 to 1.9 eV a molecule (47% to 57% of the mean size). Their spread doesn't show this error, and how it's shared among the steps is unknown.", "That check is of clean faces. Among spectators only two values were checked, water's binding among O on Ru and CO's barrier to burning among O on Rh (with 0.44 of a layer, against the measured 0.5), and the mean absolute error was 0.18 eV (20% of the mean size) in rev-vdW-DF2, 0.33 (37%) in r²SCAN+rVV10, 0.18 (21%) in optB88-vdW and 0.27 (30%) in RPBE. These are too few for a pass.", "A lower arrangement may exist. A fragment that is no step's reactant has seldom had such a start.", "Of 161 random states and tops on covered faces, a search twice as long from another seed found one lower by over 0.1 eV for 29 (18%), by 1.12 eV at most, and only a higher one for 25. It found one for 1 of the 2 that had none.", "In 14 random cases with no spin in the narrower cells, VASP's r²SCAN+rVV10 gave the saddles' heights over their two ends within 0.008 eV of this program's on average (1.0% of their mean size), and 0.04 eV at worst."], "search": "The learned potential PET-MAD relaxed 112 starts, and then 192 changes to the lowest. The starts brought the free molecule down onto the layer or into a hole in it, or took its poses from the clean face, so a lower form may lie behind a barrier. Some were set aside, as two spectators came within bonding distance (6 starts); a spectator rose out of contact with the slab (3 starts); a spectator broke up (2 starts). Another learned potential relaxed the lowest again. DFT relaxed 5 of the proposed structures.", "reaction": "Al(C2H5)3(g) → Al(C2H5)3*", "its_energy_eV": {"covered": {"rev-vdW-DF2": -0.87, "r²SCAN+rVV10": -0.9, "optB88-vdW": -1.07, "RPBE": 0.34, "range": "1.41 eV, 177% of their mean size (0.20 eV without RPBE)", "signs": "differ, but only by RPBE's"}, "clean": {"rev-vdW-DF2": -1.43, "r²SCAN+rVV10": -1.47, "optB88-vdW": -1.49, "RPBE": -0.05}}, "rise_from_the_clean_face_eV": {"rev-vdW-DF2": 0.56, "r²SCAN+rVV10": 0.56, "optB88-vdW": 0.42, "RPBE": 0.39, "range": "0.17 eV, 35% of their mean size (0.14 eV without RPBE)", "signs": "agree"}, "in_rev-vdW-DF2": {"bonded": "it lies clear of the slab; Al to a spectator's C", "bonded_on_the_clean_face": "Al to 2 Al and 1 Sc; C to 1 Sc; H to 1 Sc", "bonds_to_the_slab_Å": "none, and the nearest contact is 3.65 Å", "own_bonds_Å": {"Al1–C2": 1.99, "C2–C5": 1.54, "Al1–C9": 1.99, "C9–C12": 1.54, "Al1–C16": 2.0, "C16–C19": 1.53}, "bader_charge_e": -0.03, "bader_charges_e": {"Al1": 2.23, "C2": -0.64, "C5": 0.04, "C9": -0.64, "C12": 0.04, "C16": -0.63, "C19": 0.03}, "work_function_eV": {"the_layer_alone": 3.78, "with_it": 4.12}, "wavenumbers_cm-1": "34 43 55 77 86 92 97 108 117 122 134 150 201 206 230 252 261 328 471 528 559 573 614 641 887 892 911 919 934 937 985 994 997 1171 1174 1179 1211 1215 1220 1357 1360 1361 1392 1396 1400 1443 1443 1444 1452 1454 1457 2877 2880 2887 2888 2911 2913 2920 2923 2924 2926 2959 2960 2976 2979 2983", "to_the_nearest_spectators_Å": ["Al1–C(l) 2.54", "H22–H(l) 2.35", "H22–H(l) 2.59"], "structure_Å": "Al1 0.00 0.00 4.40; C2 1.47 -1.31 4.69; H3 1.56 -1.99 3.82; H4 1.11 -1.97 5.51; C5 2.86 -0.76 5.08; H6 3.29 -0.15 4.27; H7 2.80 -0.12 5.97; H8 3.59 -1.56 5.30; C9 0.14 1.75 5.33; H10 1.01 2.31 4.94; H11 0.42 1.50 6.38; C12 -1.10 2.65 5.35; H13 -1.38 2.98 4.34; H14 -0.95 3.57 5.96; H15 -1.98 2.13 5.77; C16 -1.79 -0.85 4.13; H17 -1.63 -1.87 3.72; H18 -2.17 -1.02 5.16; C19 -2.87 -0.13 3.32; H20 -3.09 0.87 3.73; H21 -3.83 -0.68 3.28; H22 -2.57 0.04 2.26; C(l) 0.27 0.66 1.97; H(l) -1.51 -1.72 1.12; H(l) -3.57 2.34 1.63"}, "notes": ["Some of the clean face's values are from a cell of another width.", "Al(C2H5)3* is bound differently on the clean face (Al to 2 Al and 1 Sc; C to 1 Sc; H to 1 Sc), so the two faces' values are of unlike states."], "notes_on_the_results": {"doubts": ["Al(C2H5)3*, with the layer, moves an atom of the slab by about 1.21 Å, so it doesn't simply lie on the face as that was cut."]}, "run_times": ["a search for a fragment's layers with the learned potential PET-MAD (229 atoms): 9,139 s on 16 vCPUs (AMD EPYC).", "anneals by molecular dynamics, and relaxations with a learned potential, and not DFT (177 atoms): 82 s on one shared H100.", "relaxations with a learned potential, and not DFT, 2 runs (177 to 199 atoms): 2 to 3 s each on one shared H100.", "rev-vdW-DF2 relaxation of a slab in our DFT code, 9 runs (177 to 199 atoms): 322 to 696 s each on 16 vCPUs (AMD EPYC).", "rev-vdW-DF2 single point on a slab in our DFT code, with a search for lower electronic states, 6 runs (177 to 199 atoms): 67 to 659 s each on 16 vCPUs (AMD EPYC, Intel Xeon).", "a search for a fragment's poses with the learned potential PET-MAD (134 atoms): 2,433 s on 16 vCPUs (Intel Xeon).", "a search for a fragment's poses among spectators with the learned potential PET-MAD (199 atoms): 5,733 s on 16 vCPUs (AMD EPYC).", "r²SCAN+rVV10 single point on a slab in our DFT code, with a search for lower electronic states, 4 runs (177 to 199 atoms): 160 to 299 s each on 16 vCPUs (AMD EPYC, Intel Xeon).", "optB88-vdW single point on a slab in our DFT code, with a search for lower electronic states, 4 runs (177 to 199 atoms): 61 to 123 s each on 16 vCPUs (AMD EPYC, Intel Xeon).", "RPBE single point on a slab in our DFT code, with a search for lower electronic states, 4 runs (177 to 199 atoms): 36 to 68 s each on 16 vCPUs (AMD EPYC, Intel Xeon).", "rev-vdW-DF2 force constants of an adsorbate by finite differences in our DFT code, 4 runs (199 atoms): 1,277 to 2,710 s each on 16 vCPUs (AMD EPYC, Intel Xeon).", "rev-vdW-DF2 relaxation with a molecule's height held in our DFT code, with the learned potential PET-MAD choosing the steps, 2 runs (199 atoms): 510 to 569 s each on 16 vCPUs (AMD EPYC, Intel Xeon)."]}